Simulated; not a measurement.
{"formula": "LaIr2AlB", "space_group": "Cmcm", "property": "Bader charges", "method": {"name": "r²SCAN, with Bader's analysis of the density", "program": "our DFT code", "known_error": "In our tests on over 100 crystals, our DFT code's and VASP's mean charges of an element differed by 0.01 e in the median, and by about 0.3 e at most, in perchlorates, where our DFT code's match a calculation with all the electrons."}, "notes": ["A Bader charge is not an oxidation state: in a salt it's usually smaller, and in an alloy it also counts how the atoms share the space.", "Our own script averages the atoms' charges, and gives any maximum of the density on a bond between two like atoms of a non-metal or metalloid to those atoms.", "Electrons between the atoms, as in an electride, count as an atom's unless the density has a maximum there.", "The values leave out spin–orbit coupling."], "values": {"mean_charges_e": {"La": 1.64, "Ir": -1.84, "Al": 1.93, "B": 0.12}, "mean_basin_volumes_Å3": {"La": 20.0, "Ir": 25.3, "Al": 6.3, "B": 9.5}}, "structure": {"cell": {"a": 4.179, "b": 11.352, "c": 7.292}, "sites": [["La", "4c", 0, 0.4406, 0.25], ["Ir", "8f", 0, 0.1659, 0.0592], ["Al", "4c", 0, 0.7229, 0.25], ["B", "4a", 0, 0, 0]], "relaxed_in": "r²SCAN", "starting_structure": "a calculated one from the Alexandria database"}, "ground_state": {"method": "r²SCAN", "program": "our DFT code", "energy_above_hull_meV_per_atom": 80, "magnetic_order": "none"}, "run_times": {"this_property": ["Our DFT code, r²SCAN single point with Bader charges (10 atoms, 540 k-points): 34 s on 4 vCPUs (AMD EPYC)."]}}